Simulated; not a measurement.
{"formula": "Ce3Pd3Bi4", "space_group": "I-43d", "property": "a calculation that gave no result", "of": "relaxed structure and ground state", "method": {"name": "PBE0", "program": "dft", "in_general": "The crystal is relaxed with density functional theory in a plane-wave PAW code, using PBE0, a hybrid functional with a quarter of exact exchange, with spin. DFT starts from a learned potential's guess (PET-MAD or PET-OMat) where that lies near the starting structure, and from the starting structure too where the guess goes far. A few collinear magnetic orders are tried wherever a moment survives, and the relaxation keeps the starting symmetry unless such an order lowers it. All this is at 0 K, for perfectly ordered crystals, without zero-point energy, spin–orbit coupling, a Hubbard U or long-range dispersion forces. Here r²SCAN relaxes each crystal first and searches its magnetic orders. PBE0 then relaxes it again on a coarser k-mesh, and its energy is corrected to the usual mesh by the change that r²SCAN shows between the two. In HSE06, where we tested it, that leaves an error of about 2 meV per atom in an insulator, and up to 20 in a metal. Where both functionals give a crystal no moments and a gap of over 0.15 eV, and r²SCAN shows that the coarser mesh displaces its structure, that is corrected in the same way."}, "notes": ["Its times may leave out other runs that it had begun."], "structure": {"relaxed_in": null, "starting_structure": "a calculated one from the Materials Project", "before_relaxation": {"space_group": "I-43d", "cell": {"a": 10.017}, "sites": [["Ce", "12a", 0.375, 0, 0.25], ["Pd", "12b", 0.875, 0, 0.25], ["Bi", "16c", 0.0849, 0.0849, 0.0849]]}}, "notes_on_the_results": {"notes": ["The electrons did not reach self-consistency."]}, "run_times": {"this_calculation": ["r²SCAN single point, 3 runs (20 atoms): from 68 s (4×4×4 k-mesh, light settings) to 2.6 min (4×4×4 k-mesh, spin-polarised, light settings) on 4 vCPUs (AMD EPYC), summing to 6.0 min.", "r²SCAN single point, 10 runs (spin-polarised): from 1.9 min (20 atoms, 4×4×4 k-mesh, light settings) to 24 min (40 atoms, 32 k-points, light settings) on 16 vCPUs, summing to 68 min.", "r²SCAN single point, 3 runs (spin-polarised): from 20 min (20 atoms, 6×6×6 k-mesh) to 2.4 h (40 atoms, 108 k-points) on 32 vCPUs, summing to 3.2 h.", "r²SCAN relaxation, 2 runs (20 atoms, spin-polarised): 3.8 min (5×5×5 k-mesh, 6 steps) and 41 min (6×6×6 k-mesh, 2 steps) on 16 vCPUs.", "r²SCAN relaxation, 3 runs (spin-polarised): from 27 min (20 atoms, 5×5×5 k-mesh, 5 steps) to 6.6 h (40 atoms, 48 k-points, 5 steps) on 32 vCPUs, summing to 7.5 h.", "r²SCAN relaxation, with its SCF unconverged, 3 runs (spin-polarised): from 10 min (20 atoms, 5×5×5 k-mesh) to 42 min (40 atoms, 48 k-points) on 16 vCPUs (AMD EPYC), summing to 72 min.", "r²SCAN single point, with its SCF unconverged (20 atoms, 6×6×6 k-mesh, spin-polarised): 22 min on 16 vCPUs (AMD EPYC).", "r²SCAN single point, with its SCF unconverged (40 atoms, 108 k-points, spin-polarised): 4.0 h on 32 vCPUs (Intel Xeon).", "r²SCAN single point, out of memory (40 atoms, 108 k-points, spin-polarised): 4 s on 32 vCPUs (Intel Xeon).", "PBE0 single point, 5 runs (20 atoms, 2×2×2 k-mesh, spin-polarised): 15 min to 3.7 h each on 16 vCPUs, summing to 7.4 h.", "PBEsol+U single point, with its SCF unconverged, 2 runs (20 atoms, 4 k-points, spin-polarised): 12 min each on 4 vCPUs (AMD EPYC).", "PBEsol+U single point, 8 runs (20 atoms, spin-polarised): from 45 s (2×2×2 k-mesh) to 12 min (4 k-points) on 4 vCPUs (AMD EPYC), summing to 47 min.", "PBEsol+U search for the lowest filling of the orbitals, 2 runs (20 atoms, spin-polarised, light settings): 1.8 min (4 k-points) and 2.5 min (2×2×2 k-mesh) on 4 vCPUs (AMD EPYC).", "PBE0 single point, with its SCF unconverged (20 atoms, 2×2×2 k-mesh, spin-polarised): 3.8 min on 16 vCPUs (AMD EPYC).", "PBE0 relaxation, with its SCF unconverged, 2 runs (20 atoms, 2×2×2 k-mesh, spin-polarised): 6.7 to 9.8 min each on 16 vCPUs.", "Together these used 656 vCPU-hours."]}}